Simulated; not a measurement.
{"formula": "IrSe2", "space_group": "Pnma", "property": "relaxed structure and ground state", "method": {"name": "LDA", "program": "dft", "in_general": "The crystal is relaxed with density functional theory in a plane-wave PAW code, using LDA, the local density approximation, with spin. DFT starts from a learned potential's guess (PET-MAD or PET-OMat) where that lies near the starting structure, and from the starting structure too where the guess goes far. A few collinear magnetic orders are tried wherever a moment survives, and the relaxation keeps the starting symmetry unless such an order lowers it. All this is at 0 K, for perfectly ordered crystals, without zero-point energy, spin–orbit coupling, a Hubbard U or long-range dispersion forces.", "caveats": ["Its PAW files were made for PBE, and in tests two programs' LDA formation energies typically differed by 0.01 eV per atom, and by 0.02 in oxides."]}, "structure": {"cell": {"a": 20.768, "b": 3.737, "c": 5.887}, "sites": [["Ir", "4c", 0.0766, 0.25, 0.0711], ["Ir", "4c", 0.3052, 0.25, 0.0619], ["Se", "4c", 0.1212, 0.25, 0.4551], ["Se", "4c", 0.2613, 0.25, 0.6854], ["Se", "4c", 0.3616, 0.25, 0.4297], ["Se", "4c", 0.4912, 0.25, 0.7265]], "relaxed_in": "LDA", "starting_structure": "a measured one from the Crystallography Open Database", "before_relaxation": {"space_group": "Pnma", "cell": {"a": 20.94, "b": 3.74, "c": 5.93}, "sites": [["Ir", "4c", 0.076, 0.25, 0.073], ["Ir", "4c", 0.304, 0.25, 0.058], ["Se", "4c", 0.121, 0.25, 0.455], ["Se", "4c", 0.263, 0.25, 0.676], ["Se", "4c", 0.363, 0.25, 0.426], ["Se", "4c", 0.493, 0.25, 0.73]]}}, "values": {"volume_Å3_per_atom": 19.04, "density_g_per_cm3": 10.18, "formation_energy_eV_per_atom": -0.375, "band_gap_eV": 0.06, "least_direct_gap_eV": 0.45, "magnetic_order": "none"}, "measured": ["Measured at an unlisted temperature: a = 20.940 Å, b = 3.740 Å and c = 5.930 Å (Wyckoff, Crystal Structures, volume 1, 1963; COD 9009096). The relaxed volume is 1.6% smaller. In the measured cell, the relaxed fractional coordinates put every atom within 0.07 Å of its measured place."], "notes_on_the_results": {"notes": ["Relaxed IrSe₂: space group Pnma, 24 atoms in the primitive cell, 19.04 Å³ per atom, 10.18 g/cm³", "Neighbours: Ir1 has 6 Se at 2.41 to 2.51 Å [IrSe₆ octahedron, angles 81 to 101°]. Ir2 has 6 Se at 2.40 to 2.49 Å [IrSe₆ octahedron, angles 81 to 100°]. Se1 has 3 Ir (1 at 2.44 and 2 at 2.49 Å). Se2 has 3 Ir (1 at 2.40 and 2 at 2.43 Å) and 1 Se at 2.57 Å. Se3 has 3 Ir (2 at 2.41 and 1 at 2.46 Å) and 1 Se at 2.57 Å. Se4 has 3 Ir (1 at 2.49 and 2 at 2.51 Å). The shortest Ir–Ir distance is 3.74 Å.", "Formation energy: −0.375 eV per atom, from fcc Ir (space group Fm-3m) and trigonal Se (space group P3_121).", "Magnetism: no moments. No lower state came from starting with parallel spins.", "Band gap (LDA): 0.06 eV, indirect, from a point near k = (0, 0.14, 0) to the zone-boundary point k = (0, 0.5, 0.5). The least direct gap is 0.45 eV, at a point near k = (0.33, 0.19, 0). Here k is in the reciprocal axes of the conventional cell."]}, "run_times": {"this_calculation": ["LDA single point, 3 runs (24 atoms): from 31 s (80 k-points, light settings) to 82 s (128 k-points) on 4 vCPUs (AMD EPYC), summing to 2.7 min.", "LDA single point, 3 runs (24 atoms): from 11 s (80 k-points, spin-polarised, light settings) to 21 s (196 k-points) on 16 vCPUs (AMD EPYC), summing to 52 s.", "LDA relaxation, 2 runs (24 atoms): 10 s (80 k-points, 2 steps) and 14 s (48 k-points, 7 steps) on 16 vCPUs (AMD EPYC).", "LDA single point with band energies, 3 runs (24 atoms, 96 k-points): from 13 s (bands at 21 k-points) to 25 s (bands at 119 k-points) on 16 vCPUs (AMD EPYC), summing to 53 s.", "Together these used 45 vCPU-minutes."]}}